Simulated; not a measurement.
{"formula": "Na17Ba14CaN6", "space_group": "P-1", "property": "Bader charges", "method": {"name": "r²SCAN, with Bader's analysis of the density", "program": "our DFT code", "known_error": "In our tests on over 100 crystals, our DFT code's and VASP's mean charges of an element differed by 0.01 e in the median, and by about 0.3 e at most, in perchlorates, where our DFT code's match a calculation with all the electrons."}, "notes": ["Sites are numbered by element in the order of the structure's list, and are given only where an element's atoms differ by 0.05 e or more.", "A Bader charge is not an oxidation state: in a salt it's usually smaller, and in an alloy it also counts how the atoms share the space.", "Our own script averages the atoms' charges, and gives any maximum of the density on a bond between two like atoms of a non-metal or metalloid to those atoms."], "caution": "Some of these results are doubtful; see the notes after them.", "values": {"mean_charges_e": null}, "structure": {"cell": {"a": 11.222, "b": 11.984, "c": 13.642, "alpha": 67.08, "beta": 68.48, "gamma": 79.41}, "sites": [["Na", "1a", 0, 0, 0], ["Na", "2i", 0.045, 0.8187, 0.8044], ["Na", "2i", 0.0991, 0.3582, 0.515], ["Na", "2i", 0.1261, 0.893, 0.266], ["Na", "2i", 0.1488, 0.0298, 0.5029], ["Na", "2i", 0.163, 0.6909, 0.5562], ["Na", "2i", 0.2345, 0.0983, 0.7074], ["Na", "2i", 0.3634, 0.4059, 0.6026], ["Na", "2i", 0.4155, 0.9056, 0.3138], ["Ba", "2i", 0.0407, 0.6163, 0.173], ["Ba", "2i", 0.2664, 0.5216, 0.9046], ["Ba", "2i", 0.2804, 0.3129, 0.1943], ["Ba", "2i", 0.3359, 0.1635, 0.9622], ["Ba", "2i", 0.3744, 0.7777, 0.9453], ["Ba", "2i", 0.3909, 0.5712, 0.2297], ["Ba", "2i", 0.4765, 0.7845, 0.6226], ["Ca", "1e", 0.5, 0.5, 0], ["N", "2i", 0.2681, 0.5607, 0.0917], ["N", "2i", 0.4239, 0.3277, 0.9763], ["N", "2i", 0.4876, 0.6414, 0.8077]], "relaxed_in": "r²SCAN", "starting_structure": "a calculated one from the Materials Project"}, "ground_state": {"method": "r²SCAN", "program": "our DFT code", "energy_above_hull_meV_per_atom": 0, "magnetic_order": "ferromagnetic", "kind_of_order_is_decided_in_this_method": false}, "notes_on_the_results": {"notes": ["A run for this analysis departs from the ground state's: a moment differs by 1.27 μB. So one of the two isn't converged, or they are in different states. For that reason its figures, which follow, don't count as the crystal's values.", "Bader charges, in e, as each element's mean: Na −0.27, Ba +1.02, Ca +1.41 and N −1.85.", "Where an element's atoms differ, their charges by site are: Na1 −0.18, Na2 −0.49, Na3 −0.61, Na4 −0.16, Na5 −0.06, Na6 +0.12, Na7 +0.06, Na8 −0.45, Na9 −0.58, Ba1 +0.88, Ba2 +1.10, Ba3 +1.13, Ba4 +0.77, Ba5 +1.13, Ba6 +1.16 and Ba7 +0.94.", "The atoms' regions have mean volumes, in Å³, of: Na 49.3, Ba 42.6, Ca 11.4 and N 20.5.", "The remaining notes are on the crystal's structure and ground state.", "The magnetic order is undecided, since a rougher run with opposed spins, which are slight within the atomic spheres, ended near or below parallel spins and wasn't followed up. DFT often gives a metal weak moments that the real one lacks, so this one's may not be real."]}, "run_times": {"this_property": ["Our DFT code, r²SCAN single point with Bader charges (38 atoms, 72 k-points, spin-polarised): 42 min on 16 vCPUs (AMD EPYC)."]}}